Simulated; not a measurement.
{"formula": "MnScAlS4", "space_group": "Imma", "property": "altermagnetism and spin splitting", "method": {"name": "r²SCAN", "program": "dft", "known_error": "Its classing of a given order agreed with a second analysis for all 137 antiferromagnets in our tests, so it is as sure as the calculated order and structure."}, "notes": ["These values belong to the calculated collinear order, which may well not be the real one, and another order would have others.", "The remaining notes are on the crystal's structure and ground state.", "r²SCAN can choose the wrong magnetic order, or give one to a crystal that really has none."], "caution": "The crystal's structure or ground state is in some doubt; see the notes after the results.", "values": {"is_altermagnet": false, "largest_spin_moment_within_a_sphere_μB": 4.32, "best_other_order_less_best_altermagnet_meV_per_magnetic_atom": -11}, "structure": {"cell": {"a": 7.296, "b": 7.363, "c": 10.388}, "sites": [["Mn", "4c", 0.25, 0.25, 0.25], ["Sc", "4a", 0, 0, 0], ["Al", "4e", 0, 0.25, 0.6325], ["S", "8h", 0, 0.0068, 0.2471], ["S", "8i", 0.2477, 0.25, 0.0001]], "relaxed_in": "r²SCAN", "starting_structure": "a calculated one from the Alexandria database"}, "ground_state": {"method": "r²SCAN", "program": "dft", "energy_above_hull_meV_per_atom": 42, "magnetic_order": "antiferromagnetic"}, "notes_on_the_results": {"notes": ["In the calculated order, spins are opposed in all of the Mn–Mn pairs at 3.65 Å. The real crystal's pattern can be another.", "It isn't an altermagnet, since a translation takes one spin's atoms to the other's, which makes the two spins' bands the same at every k-point. Of the orders that were searched, the best altermagnet lies 11 meV per Mn higher. That compares the best order of each sort on the structure and k-points of the search's rougher runs, and so leaves out what each gains by relaxing.", "The remaining notes are on the crystal's structure and ground state.", "Without a U, the gap in r²SCAN of a compound with moments on an open d shell can be several times too narrow."]}}